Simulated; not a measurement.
{"formula": "Co2RhAl3", "space_group": "P4/mmm", "property": "altermagnetism and spin splitting", "method": {"name": "r²SCAN", "program": "dft", "known_error": "Its classing of a given order agreed with a second analysis for all 137 antiferromagnets in our tests, so it is as sure as the calculated order and structure."}, "notes": ["In the calculated order, spins are opposed in all of the Co–Co pairs at 2.76 Å and in none at 2.90 Å. The real crystal's pattern can be another.", "The remaining notes are on the crystal's structure and ground state.", "r²SCAN puts the magnetic metals Cr, Fe and Co too low in energy beside many of their compounds, so one that has been made can seem unstable, most of all where that element is among its competing phases.", "r²SCAN can give a metal moments that are too large, or that the real one lacks, and can choose the wrong order."], "values": {"is_altermagnet": false, "largest_spin_moment_within_a_sphere_μB": 0.63}, "structure": {"cell": {"a": 2.901, "c": 8.567}, "sites": [["Co", "2g", 0, 0, 0.3388], ["Rh", "1a", 0, 0, 0], ["Al", "1d", 0.5, 0.5, 0.5], ["Al", "2h", 0.5, 0.5, 0.1791]], "relaxed_in": "r²SCAN", "starting_structure": "a calculated one from the Alexandria database"}, "ground_state": {"method": "r²SCAN", "program": "dft", "energy_above_hull_meV_per_atom": 8, "magnetic_order": "antiferromagnetic"}, "notes_on_the_results": {"notes": ["It isn't an altermagnet, since an inversion takes one spin's atoms to the other's, which makes the two spins' bands the same at every k-point. None of the orders that were searched is one."]}}